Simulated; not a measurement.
{"formula": "LaInO3", "space_group": "Pnma", "property": "Seebeck coefficient against doping and temperature", "of": {"carriers": "holes"}, "method": {"name": "Boltzmann equation at a constant relaxation time, on HSE06's bands with spin–orbit coupling, as our own script fitted them to its levels and r²SCAN's", "program": "The DFT code and BoltzTraP2 26.3.1", "known_error": "In our only tests with gaps over 1 eV in r²SCAN, on three oxides and TiCoSb, whose gaps reach 2.2 eV, it fell short of all 14 measured coefficients, typically by a third."}, "notes": ["BoltzTraP2 interpolated the bands from 125 k-points that symmetry leaves distinct, and misses further points near the edges by about 1 meV.", "Each mass is that of one parabolic band with as many holes and the same conductivity or Seebeck coefficient.", "The values without an axis are for grains of all orientations side by side.", "While one sign of carrier conducts, the coefficient depends on how the relaxation time changes with energy, and not on its length. The second set of values has scattering in proportion to the density of states, which in doped crystals missed measurements by more, nearly always falling short, and sometimes had the wrong sign.", "Doping only moves the Fermi level in the static crystal's bands, which is crude at 10²¹ per cm³. Phonon drag and polarons are left out, and whether the crystal can be so doped or so heated isn't calculated.", "The remaining notes are on the crystal's structure and ground state.", "The gap in r²SCAN is typically 20 to 30% too narrow, by our tests."], "caution": "The crystal's structure or ground state is in some doubt; see the notes after the results.", "structure": {"cell": {"a": 5.949, "b": 8.252, "c": 5.734}, "sites": [["La", "4c", 0.0533, 0.25, 0.4845], ["In", "4a", 0, 0, 0], ["O", "4c", 0.4552, 0.25, 0.6129], ["O", "8d", 0.1984, 0.5598, 0.6961]], "relaxed_in": "r²SCAN", "starting_structure": "a measured one from the Crystallography Open Database"}, "values": {"net_doping_per_cm3": [1e+18, 1e+19, 1e+20, 1e+21], "seebeck_coefficient_microvolt_per_K": {"300 K": [554, 358, 185, 95], "600 K": [707, 510, 319, 161], "900 K": [785, 587, 390, 207]}, "seebeck_coefficient_with_scattering_by_density_of_states_microvolt_per_K": {"300 K": [474, 278, 101, -13], "600 K": [591, 393, 201, 40], "900 K": [672, 474, 278, 96]}, "seebeck_coefficient_by_axis_microvolt_per_K": {"a": {"300 K": [547, 351, 176, 82], "600 K": [689, 491, 300, 143], "900 K": [766, 568, 372, 189]}, "b": {"300 K": [582, 388, 234, 153], "600 K": [793, 595, 403, 227], "900 K": [850, 652, 454, 260]}, "c": {"300 K": [561, 366, 192, 92], "600 K": [708, 511, 319, 156], "900 K": [782, 584, 387, 202]}}, "conductivity_over_relaxation_time_1e18_per_ohm_m_s": {"300 K": [0.025, 0.24, 2.3, 16], "600 K": [0.016, 0.16, 1.5, 12], "900 K": [0.01, 0.1, 0.99, 8.5]}, "conductivity_over_relaxation_time_by_axis_1e18_per_ohm_m_s": {"a": {"300 K": [0.045, 0.45, 4.1, 25], "600 K": [0.026, 0.26, 2.5, 18], "900 K": [0.015, 0.15, 1.5, 12]}, "b": {"300 K": [0.0049, 0.048, 0.47, 6.2], "600 K": [0.0054, 0.054, 0.54, 5.7], "900 K": [0.0049, 0.049, 0.49, 4.9]}, "c": {"300 K": [0.023, 0.23, 2.2, 16], "600 K": [0.016, 0.16, 1.5, 12], "900 K": [0.01, 0.1, 0.98, 8.4]}}, "fermi_level_below_the_valence_band_top_eV": {"300 K": [-0.1, -0.04, 0.03, 0.15], "600 K": [-0.28, -0.16, -0.04, 0.1], "900 K": [-0.51, -0.33, -0.15, 0.04]}, "conductivity_mass_in_electron_masses": {"300 K": [1.1, 1.2, 1.3, 1.8], "600 K": [1.8, 1.8, 1.9, 2.4], "900 K": [2.8, 2.8, 2.9, 3.3]}, "seebeck_mass_in_electron_masses": {"300 K": [1.6, 1.6, 1.8, 3.4], "600 K": [2.6, 2.6, 2.7, 3.4], "900 K": [3.2, 3.2, 3.2, 3.4]}, "highest_power_factor_over_relaxation_time_1e10_W_per_m_K2_s": {"300 K": 14, "600 K": 30, "900 K": 36}, "doping_at_that_power_factor_per_cm3": {"300 K": 1e+21, "600 K": 1e+21, "900 K": 1e+21}, "seebeck_coefficient_at_that_power_factor_microvolt_per_K": {"300 K": 95, "600 K": 161, "900 K": 207}, "with_a_coefficient_of_at_least_100_microvolt_per_K": {"highest_power_factor_over_relaxation_time_1e10_W_per_m_K2_s": {"300 K": 14}, "doping_at_that_power_factor_per_cm3": {"300 K": 8e+20}, "seebeck_coefficient_at_that_power_factor_microvolt_per_K": {"300 K": 101}}, "gap_of_these_bands_eV": 4.31}, "ground_state": {"method": "r²SCAN", "program": "dft", "energy_above_hull_meV_per_atom": 0, "magnetic_order": "none"}, "notes_on_the_results": {"notes": ["The bands are r²SCAN's, corrected by a fit to HSE06's own levels at 50 k-points. Near the edges the fit misses a point that is left out of it by about 10 meV, on average.", "The bands have a gap of 4.31 eV, against a gap of 3.50 eV in r²SCAN with spin–orbit coupling. HSE06 places f bands only roughly, so these results would be unreliable if the narrow f bands of La lay near a band edge, which this calculation doesn't tell.", "Within 0.3 eV of their top, the valence bands have maxima at Γ (one valley), at the zone-boundary point k = (0, 0.5, 0) (one valley, 0.09 eV lower), at a point near k = (0.42, 0, 0.43) (4 valleys, 0.12 eV lower), at the zone-boundary point k = (0.5, 0, 0.5) (one valley, 0.13 eV lower) and further off at other points. Here k is in the reciprocal axes of the conventional cell. Near the valence band's top the fit misses one of HSE06's own levels by 35 meV, so a valley there may be only the fit's, and the holes' masses and coefficients may be well off. Valleys with a barrier of under 15 meV between them count as one.", "The highest power factor is sought among the dopings of 10¹⁷ to 10²¹ per cm³ that give the coefficient the carriers' own sign, and leave the Fermi level within 0.5 eV of the gap. At 300, 600 and 900 K it is still rising at one of those limits. At 300 K its coefficient is under 100 μV/K in size, so the carriers' own conduction of heat would leave a poor thermoelectric.", "The remaining notes are on the crystal's structure and ground state.", "Only estimates put some other structures of this formula higher, so one may still be lower. They rest partly on a stored DFT result in the DFT code's r²SCAN, and partly on structures that a learned potential relaxed, and DFT didn't."]}, "run_times": {"this_property": ["r²SCAN+SOC single point with band energies, 6 runs (20 atoms, 36 k-points): from 34 s (bands at 14 k-points) to 2.3 min (bands at 29 k-points) on 16 vCPUs, summing to 8.0 min.", "Gaussian-process model of a hybrid's correction to the bands, 4 runs: 1 to 2 s each on 4 vCPUs (Intel Xeon), summing to 6 s.", "HSE06+SOC single point with band energies, 4 runs (20 atoms, 18 k-points, light settings): from 9.3 min (bands at 9 k-points) to 30 min (bands at 12 k-points) on 32 vCPUs (AMD EPYC), summing to 60 min.", "BoltzTraP2, band interpolation and Boltzmann transport (20 atoms, 16 bands, 125 irreducible k-points): 5 s on 4 vCPUs (Intel Xeon).", "BoltzTraP2, band interpolation and search for valleys (20 atoms, 16 bands, 125 irreducible k-points): 2 s on 4 vCPUs (Intel Xeon).", "Together these used 34 vCPU-hours."]}}